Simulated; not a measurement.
{"formula": "CaZnSb2", "space_group": "I4/mmm", "property": "Mössbauer parameters", "of": {"nucleus": "121Sb"}, "method": {"name": "r²SCAN+rVV10", "program": "dft", "known_error": "In our tests its isomer shifts missed 16 measured ones by 0.5 mm/s on average, and its quadrupole couplings missed 83 measured ones of various elements, three of them Sb's, by 10% in the median."}, "notes": ["The parameters are for atoms at rest. Velocities are for the γ ray of 37.13 keV. The coupling is eQVzz, for the ground level's tabulated quadrupole moment Q of −543 mb (Stone, IAEA, INDC(NDS)-0833, 2021). A site's number counts its element's sites in the structure's order.", "The isomer shift is against InSb, from the density at the nucleus by a straight line that is fitted to the measured shifts of 16 sites. In our tests that line put InSb itself at +0.47 mm/s, and not at zero. How well it ranks similar crystals hasn't been tested.", "Spin–orbit coupling is left out, which can move the gradients at and beside Sb. In our tests it moved some heavy elements' by next to nothing, and Bi's in Bi₂Se₃ by over half."], "values": {"sites": {"Sb1": {"isomer_shift_mm_per_s": -1.22, "quadrupole_coupling_mm_per_s": 18.99, "Vzz_1e21_V_per_m2": -43.3, "asymmetry": 0.19, "Vzz_axis": "along c"}, "Sb2": {"isomer_shift_mm_per_s": 0.54, "quadrupole_coupling_mm_per_s": -1.19, "Vzz_1e21_V_per_m2": 2.71, "asymmetry": 0, "Vzz_axis": "along c"}}, "mean_isomer_shift_mm_per_s": -0.34}, "structure": {"cell": {"a": 4.295, "c": 21.971}, "sites": [["Ca", "4e", 0, 0, 0.1137], ["Zn", "4d", 0, 0.5, 0.25], ["Sb", "4c", 0, 0.5, 0], ["Sb", "4e", 0, 0, 0.328]], "relaxed_in": "r²SCAN+rVV10", "starting_structure": "a calculated one, made by putting other elements into a structure from the Materials Project or the Crystallography Open Database and relaxing it with the learned potential PET-OMat"}, "ground_state": {"method": "r²SCAN+rVV10", "program": "dft", "energy_above_hull_meV_per_atom": 22, "magnetic_order": "none"}, "notes_on_the_results": {"notes": ["By Löwdin's projections, Sb1's valence shell holds 1.68 s and 3.52 p electrons, of which the p orbital along the axis of Vzz holds 1.52 electrons, and the two across it 1.00 each on average; Sb2's valence shell holds 1.71 s and 4.36 p electrons, of which the p orbital along the axis of Vzz holds 1.45 electrons, and the two across it 1.46 each on average. These counts move charge from anions to cations, so they compare only between sites with like neighbours, and to about 0.03 electron. In our tests such counts followed large changes of a gradient, but not always those of about 10%. In a few test crystals an s electron was worth about −19 mm/s of shift, and a p electron +1."]}, "run_times": {"this_property": ["r²SCAN+rVV10 single point with electric field gradients, 2 runs (8 atoms): 9 s (1,125 k-points) and 15 s (2,048 k-points) on 16 vCPUs (AMD EPYC).", "r²SCAN+rVV10 single point (8 atoms, 512 k-points): 29 s on 4 vCPUs (AMD EPYC).", "Together these used 8.3 vCPU-minutes."]}}